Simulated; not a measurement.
{"step": "RhCp(CO)2* + O* → Rh(cyclo[CCHCHCHCH])(CO)2* + OH*", "abbreviations": {"Cp": "cyclopentadienyl, C5H5"}, "face": "Rh(211)", "about": "Part of a network of reactions for the thermal atomic layer deposition of Rh on itself. The slab was cut from the crystal at rev-vdW-DF2's lattice (a = 3.811 Å), and is 8.4 Å thick, with its lowest 50% of atoms held. It has (111) terraces three atoms wide, between (100) steps. In rev-vdW-DF2's tests of this slab with Cl, CO and an adatom, a finer k-mesh than the energies' moved an energy of adsorption by up to 0.02 eV (1.3%), a wider cell (where the site was the same) by 0.006 eV (0.4%), and more held layers by 0.03 eV (1.7%), where the percentages are of those energies' mean size. The clean slab has no moment in rev-vdW-DF2, but r²SCAN+rVV10 has a magnetic state that is 2 meV an atom lower, which isn't used.", "method": "Plane-wave PAW DFT in our DFT code. rev-vdW-DF2 made the structures and vibrations, from starts that learned potentials proposed, and r²SCAN+rVV10, optB88-vdW and RPBE are single points on those structures. optB88-vdW is close kin to rev-vdW-DF2, so their agreement shows little, and RPBE has no dispersion, so it binds large fragments too weakly. A star marks what is adsorbed. Each fragment is alone in its cell on a clean face, where a film that grows is crowded and rough. Energies are electronic, with no zero-point energy unless they say so. The slab is Rh120, with its lowest 60 atoms held, in a cell of 1.78 nm² by 25 Å, with a dipole correction. Its k-mesh is 2×2 shifted for structures and 2×2 shifted for energies, which are extrapolated from a Gaussian smearing of 0.2 eV. Each energy had a search for lower electronic states. rev-vdW-DF2's also tested for a magnet, and the other methods have spin only where it found one. Wavenumbers are with the slab held still, so by the reduced mass the stretch of a bond to one of its atoms is too low, by up to about half where that atom is much the lighter. Reactants and products are each at their lowest found, and apart, from runs that aren't among those timed here. For a metal complex that any cycle doses, a whole silane, H2, O2, O3 and N2O, that is only among the forms in which it lands from the gas. Atoms count as bonded within 1.22 times the sum of their covalent radii plus 0.1 Å, and hollows of different stacking aren't told apart.", "search": "The learned potential PET-MAD began 18 scans and 40 guesses with the bonds half made, and refined the lowest, which it also tried at 24 other places. Another learned potential climbed from 32 copies of the lowest tops. A second search began from a low pose of RhCp(CO)2* that DFT had relaxed. DFT tried 2 of the lowest paths, and a lower one may exist. Moves between sites and conformers are taken to be faster than the step. One calculator jumped between all these structures, which is the likely cause of any warning on its trajectory's energy.", "known_errors": ["Against 15 barriers of small molecules on Ru, Rh, Ir and NiAl, derived from measurements (three are those of functionals that match molecular beams, one of them RPBE), the mean absolute error was 0.41 eV (46% of the mean size) in rev-vdW-DF2, 0.50 (55%) in r²SCAN+rVV10, 0.35 (39%) in optB88-vdW and 0.16 (18%) in RPBE. On average rev-vdW-DF2 put the 7 from the gas 0.56 eV (77%) too low, the 5 splittings on the surface 0.29 eV (31%) too low and the 3 recombinations 0.28 eV (22%) too high. In rev-vdW-DF2, 29 differences between them of over 0.2 eV (0.87 on average) were 58% off, and 86% had the right sign. So rev-vdW-DF2 missed our pass mark (0.2 eV and 25%, with differences under 50% off and 85% right in sign). RPBE met it. Trends between faces are barely tested. No measured case had a halogen, a precursor or a large ligand, or was on Mo or a silicide.", "In all 26 whole reactions that were checked against tabulated enthalpies (of metal halides, carbonyls and RuO₄), all four methods put the way from the gaseous precursor to the film too far uphill, by a mean 1.6 to 1.9 eV a molecule (47% to 57% of the mean size). Their spread doesn't show this error, and how it's shared among the steps is unknown.", "A random 162 steps were searched again on PET-MAD alone, about three times as hard and from another seed. In rev-vdW-DF2 its top was over 0.1 eV lower (about 14% of a typical barrier) in 24, and that much higher in 11. Only 10 of the lower ones were converged saddles that lead to the products, and those were at most 0.5 eV lower.", "As a test of the program alone, VASP made r²SCAN+rVV10 single points on the same structures for 1099 steps of smaller fragments without spin. Its barriers differed from our DFT code's by a mean 0.004 eV (0.6% of their mean size), and by at most 0.03."], "outcome": "The top is a saddle that was converged on DFT's forces, with a negative curvature along its mode. DFT relaxations from its two sides gave the structures before and after it. Those could stop at 0.05 eV/Å, so either may be a shelf and no true minimum.", "top_above_the_reactants_eV": {"rev-vdW-DF2": 1.53, "r²SCAN+rVV10": 1.54, "optB88-vdW": 1.61, "RPBE": 2.03, "range": "0.50 eV, 30% of their mean size (0.08 eV without RPBE)"}, "reaction_energy_eV": {"rev-vdW-DF2": 0.01, "r²SCAN+rVV10": -0.05, "optB88-vdW": 0.03, "RPBE": 0.17, "range": "0.22 eV, of values near zero (0.08 eV without RPBE)", "signs": "differ, but only by RPBE's"}, "rates": {"about": "By transition-state theory, at kT/h over the highest in free energy of the top and the two sides, with no tunnelling, diffusion or count of equivalent paths. Where two fragments meet, a constant is per site, and is to be multiplied by both coverages. The adsorbate's atoms vibrate harmonically on a rigid slab, with imaginary modes and those under 50 cm⁻¹ raised to that, which understates the entropy of what is loosely bound.", "°C": [200, 300, 400], "forward": {"rev-vdW-DF2_zero_point_change_to_the_top_eV": -0.21, "rev-vdW-DF2_prefactor_over_the_top_at_300_°C_per_s": "5.4e+12", "log10_rate_constant_per_s": {"rev-vdW-DF2": [-1.4, 1.1, 2.9], "r²SCAN+rVV10": [-1.5, 1.1, 2.9], "optB88-vdW": [-2.2, 0.4, 2.3], "RPBE": [-6.8, -3.3, -0.8], "range": [5.4, 4.4, 3.7], "range_without_RPBE": [0.8, 0.7, 0.6]}}, "backward": {"rev-vdW-DF2_zero_point_change_to_the_top_eV": -0.19, "rev-vdW-DF2_prefactor_over_the_top_at_300_°C_per_s": "2.3e+12", "log10_rate_constant_per_s": {"rev-vdW-DF2": [-1.8, 0.7, 2.4], "r²SCAN+rVV10": [-2.6, 0.1, 1.9], "optB88-vdW": [-2.4, 0.2, 2.0], "RPBE": [-5.5, -2.4, -0.2], "range": [3.7, 3.1, 2.6], "range_without_RPBE": [0.8, 0.6, 0.5]}}}, "in_rev-vdW-DF2": {"apart": {"RhCp(CO)2*": "Rh to 5 Rh; C to 1 Rh (×7)", "O*": "O to 2 Rh", "Rh(cyclo[CCHCHCHCH])(CO)2*": "Rh to 5 Rh; C to 2 Rh; C to 1 Rh (×6)", "OH*": "O to 2 Rh"}, "along_the_path": {"before": {"eV_against_the_top_on_the_structures_mesh": -1.08, "parting_C10–H11_Å": 1.1, "forming_H11–O16_Å": 2.66, "bonded": "Rh to 5 Rh; C to 1 Rh (×6); O to 2 Rh"}, "top": {"eV_against_the_top_on_the_structures_mesh": 0.0, "parting_C10–H11_Å": 1.47, "forming_H11–O16_Å": 1.26, "bonded": "Rh to 5 Rh; C to 1 Rh (×6); O to 2 Rh"}, "after": {"eV_against_the_top_on_the_structures_mesh": -0.89, "parting_C10–H11_Å": 3.43, "forming_H11–O16_Å": 0.98, "bonded": "Rh to 5 Rh; C to 1 Rh (×5); C to 2 Rh; O to 2 Rh"}}, "at_the_top": {"bonds_to_the_slab_Å": {"Rh1–Rh(s)": [2.63, 2.65, 2.7, 2.7, 2.75], "C4–Rh(s)": [2.29], "C6–Rh(s)": [2.07], "C8–Rh(s)": [2.29], "C10–Rh(s)": [2.09], "C12–Rh(s)": [1.99], "C14–Rh(s)": [1.96], "O16–Rh(s)": [2.0, 2.02]}, "own_bonds_Å": {"Rh1–C2": 2.13, "C2–C4": 1.46, "C4–C6": 1.47, "C6–C8": 1.48, "C2–C10": 1.47, "C8–C10": 1.46, "Rh1–C12": 2.03, "C12–O13": 1.18, "Rh1–C14": 2.06, "C14–O15": 1.18}, "bader_charge_e": -1.15, "bader_charges_e": {"Rh1": 0.26, "C2": -0.12, "C4": -0.1, "C6": -0.1, "C8": -0.1, "C10": -0.24, "C12": 0.8, "O13": -1.09, "C14": 0.81, "O15": -1.07, "O16": -0.85}, "work_function_eV": {"clean": 5.14, "with_it": 5.26}, "d_band_centre_of_the_bonded_atoms_when_clean_eV": -1.74, "largest_move_of_a_slab_atom_Å": 0.17, "wavenumbers_cm-1": "1655i 32 55 90 128 130 146 163 194 200 237 256 274 299 302 338 347 361 362 374 379 394 491 523 565 681 741 753 771 821 854 910 945 974 1008 1064 1134 1194 1214 1241 1281 1291 1765 1821 2794 2900 2967 3043", "structure_Å": "Rh1 0.00 0.00 0.85; C2 0.62 -1.85 1.70; H3 0.83 -1.08 2.49; C4 -0.56 -2.69 1.87; H5 -1.28 -2.49 2.67; C6 -0.16 -4.08 1.57; H7 -0.43 -4.89 2.26; C8 1.21 -4.00 1.02; H9 1.88 -4.87 1.17; C10 1.73 -2.64 1.14; H11 3.11 -2.30 1.47; C12 1.72 0.98 1.28; O13 2.16 1.48 2.25; C14 -1.47 1.10 1.78; O15 -1.53 1.57 2.85; O16 4.34 -2.01 1.50; Rh(s) -0.25 1.27 -1.44; Rh(s) 0.29 -1.41 -1.44; Rh(s) 2.21 0.41 -0.56; Rh(s) -2.46 0.82 0.11; Rh(s) -1.83 -1.92 0.13; Rh(s) -1.43 -4.54 0.00; Rh(s) 0.84 -4.09 -1.23; Rh(s) 2.65 -2.28 -0.70; Rh(s) 4.58 -0.58 0.10; Rh(s) 5.10 -3.19 0.08"}}, "notes": ["Whatever has over nine atoms other than H is in a wider cell than the rest. Each energy is taken against its own cell's clean slab."], "doubts": ["Some of these results are doubtful; see the notes after them."], "notes_on_the_results": {"doubts": ["RhCp(CO)2* is 0.55 eV higher in rev-vdW-DF2 in the lowest pose found with no bond past the usual limit.", "Rh(cyclo[CCHCHCHCH])(CO)2* has a ring that lies on the slab, and holds its Rh by only one carbon, so it's well on the way to splitting."]}, "run_times": ["a search for a fragment's poses with the learned potential PET-MAD (135 atoms): 2,460 s on 16 vCPUs (AMD EPYC).", "a search for a step's saddles with the learned potential PET-MAD, 2 runs (136 atoms): 1,891 to 3,348 s each on 16 vCPUs (Intel Xeon).", "rev-vdW-DF2 search for a saddle and its ends in our DFT code, with the learned potential PET-MAD choosing the steps, 2 runs (136 atoms): 3,044 to 3,328 s each on 16 vCPUs (Intel Xeon).", "rev-vdW-DF2 relaxation of a slab in our DFT code (120 atoms): 124 s on 16 vCPUs (AMD EPYC).", "rev-vdW-DF2 single point on a slab in our DFT code, with a search for lower electronic states, 3 runs (120 to 136 atoms): 351 to 1,242 s each on 16 vCPUs (Intel Xeon).", "r²SCAN+rVV10 single point on a slab in our DFT code, with a search for lower electronic states, 2 runs (120 to 136 atoms): 250 to 295 s each on 16 vCPUs (AMD EPYC).", "optB88-vdW single point on a slab in our DFT code, with a search for lower electronic states, 2 runs (120 to 136 atoms): 85 to 138 s each on 16 vCPUs (AMD EPYC, Intel Xeon).", "RPBE single point on a slab in our DFT code, with a search for lower electronic states, 2 runs (120 to 136 atoms): 96 to 174 s each on 16 vCPUs (AMD EPYC, Intel Xeon).", "searches for saddles and their ends with a learned potential, and not DFT (136 atoms): 25 s on one shared H100.", "rev-vdW-DF2 force constants of an adsorbate by finite differences in our DFT code, 3 runs (136 atoms): 1,837 to 4,188 s each on 16 vCPUs (AMD EPYC, Intel Xeon)."]}